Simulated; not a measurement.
{"formula": "MoSe2", "space_group": "P6_3/mmc", "property": "a dopant's or impurity's charge states, levels and formation energy", "of": {"defect": "Si on Se's site"}, "series": ["Guests on Se's site in MoSe2 (P6_3/mmc)", "Si on Se's site in different crystals"], "results": {"r²SCAN+rVV10": {"method": {"name": "r²SCAN+rVV10 supercell at one k-point, searched from several starting structures in PBEsol, corrected for its size, and set against HSE06's band edges, with the energies of the states that are stable or nearly so from a larger supercell of 114 atoms at four k-points", "program": "VASP 6.6.1 for the supercells and the alignment of the band edges, and our DFT code for the host's permittivities, gap in HSE06 and competing phases, with our own scripts for the search, the relaxations and the size correction", "known_error": "As it's run here, against 16 measured levels of s and p elements on a site (12 in Si or Ge), this method was 0.09 eV off on average, or 7% of the gap (34% at worst), where guessing mid-gap is 31% off. That passed our mark. It gave no value for 2 more. The tests of the method as it's run here weren't blind: the calculation, and our rules for which values count, were refined after results on those cases had been seen, though nothing was fitted to them. Formation energies were checked only for 8 interstitial 3d metals in Si, and were 0.43 eV (16%) from measured ones on average, and mostly too low.", "formation_energies": "They are VASP's, all raised by 0.01 eV, which is our DFT code's difference from it on single points at a charge of −1, each with its own elements. That is because VASP's PAW files here are lighter."}, "values": {"host_band_gap_in_HSE06_eV": 1.39, "stable_charges": [0, -1], "transition_levels": [{"charges": "0/-1", "above_valence_band_eV": 0.55, "below_conduction_band_eV": 0.85}], "formation_energy_with_fermi_level_at_valence_band_top_eV": {"0": 2.48, "-1": 3.03, "-2": 4.44}, "formation_energy_with_fermi_level_in_mid_gap_eV": 2.33, "growth_for_these_energies": {"favours_the_defect": "most", "chemical_potentials_from_elements_at_0_K_eV": {"Si": -0.59, "Se": -0.98}, "in_equilibrium_with": ["solid MoSi₂ from the Materials Project"]}, "unpaired_electrons": {"0": 0, "-1": 1}}, "bader_charges": {"method": "Bader's partition of r²SCAN+rVV10's density in our DFT code, on VASP's structures and spins, in units of e. They are usually much smaller than formal charges.", "by_the_cell's_charge": {"0": {"guest": 0.21, "atom_that_it_replaces": -0.53, "nearest_neighbours": [{"element": "Mo", "count": 3, "mean_charge": 0.85, "in_the_perfect_crystal": 1.07}, {"element": "Se", "count": 1, "mean_charge": -0.52, "in_the_perfect_crystal": -0.53}]}, "−1": {"guest": 0.05, "atom_that_it_replaces": -0.53, "nearest_neighbours": [{"element": "Mo", "count": 3, "mean_charge": 0.86, "in_the_perfect_crystal": 1.07}]}}}, "second_code": {"method": "Our DFT code repeated the stable states in r²SCAN+rVV10 as single points on VASP's structures and spins, with its own PAW files and its own energies of the elements. It then searched each for a lower electronic state, with the spin free and the atoms held. The structures, the band edges, any change in a larger supercell and any hydrogen-like estimate are taken from the first calculation, so those aren't checked.", "levels_above_valence_band": {"(0/−1)": {"VASP_eV": 0.55, "dft_eV": 0.56, "difference_as_percent_of_the_gap": 1.2}}, "formation_energy_from_the_elements_in_mid_gap": {"VASP_eV": 2.72, "dft_eV": 2.72, "difference_as_percent": 0.1}, "search_by_charge": {"0": "It found no state more than 0.05 eV lower.", "−1": "It found no state more than 0.05 eV lower."}}, "g0w0": {"method": "Our DFT code ran G₀W₀ from r²SCAN, without spin–orbit coupling, on the host's own cell, with a k-mesh of 5×5×2, and on the defect's closed shells, with the supercell's 54 sites and one k-point. A closed shell's quasiparticle gives the level with the atoms held, and our own code corrects that for the cell's size, taking its charge as a point. It also adds the change that treating the layers as dielectric slabs makes to r²SCAN+rVV10's level in that cell. VASP's energy of the relaxation that follows is added where an electron leaves, and subtracted where one arrives. A level that takes several electrons at once is the mean of its steps. These levels weren't converged in the cell's size or checked against measurements, and a d or f level can depend strongly on the functional from which G₀W₀ starts.", "host's_gap_eV": 1.3, "levels": {"(0/−1)": {"r²SCAN+rVV10's_level_as_percent_of_HSE06's_gap": 39, "G₀W₀'s_level_above_its_valence_band_eV": 0.6, "as_percent_of_its_gap": 46, "steps": [{"from_charge": 0, "to_charge": -1, "G₀W₀'s_level_with_the_atoms_held_eV": 0.77, "r²SCAN+rVV10's_relaxation_energy_eV": 0.19, "change_in_a_larger_supercell_eV": 0.02}]}}}}, "HSE06": {"method": {"name": "HSE06 supercell at one k-point, with the atoms relaxed from where r²SCAN+rVV10 left them after a search in PBEsol, and corrected for its size, with r²SCAN+rVV10's changes of energy in a larger supercell of 114 atoms at four k-points", "program": "Our DFT code, after the semilocal runs in VASP 6.6.1, with our own scripts for the search, the relaxations and the size correction", "known_error": "As it's run here, against 18 measured levels of s and p elements on a site (13 in Si or Ge), this method was 0.08 eV off on average, or 9% of the gap (36% at worst), and mostly too high, where guessing mid-gap is 32% off. That passed our mark. The tests of the method as it's run here weren't blind: the calculation, and our rules for which values count, were refined after results on those cases had been seen, though nothing was fitted to them."}, "values": {"host_band_gap_eV": 1.41, "stable_charges": [0, -1], "further_charges_may_be_stable": true, "transition_levels": [{"charges": "0/-1", "above_valence_band_eV": 0.57, "below_conduction_band_eV": 0.84}], "capture_of_a_carrier": {"check_of_the_relaxation_energy": {"method": "r²SCAN+rVV10 in VASP, on its own structures, corrected for each cell's size", "in_the_first_supercell_at_one_k_point_eV": 0.19, "in_114_atoms_with_four_k_points_eV": 0.27}, "doubt": "In r²SCAN+rVV10 a larger supercell with four k-points makes the relaxation energy 42% higher. Neither cell's value is known to be right. This capture's own is the first cell's, so it and the distance, Huang–Rhys factor, barrier and emission that go with it can't be trusted. The zero-phonon line doesn't depend on it.", "charge_before": 0, "captures": "electron", "zero_phonon_line_eV": 0.84, "relaxation_energy_eV": 0.38, "mean_phonon_energy_meV": 35, "huang_rhys_factor": null, "classical_barrier_to_nonradiative_capture_eV": null, "emission_peak_if_radiative_eV": null, "emission_width_at_300_K_eV": null}}}, "DD-RSH-CAM": {"method": {"name": "DD-RSH-CAM supercell at one k-point, with the atoms relaxed from where r²SCAN+rVV10 left them after a search in PBEsol, and corrected for its size, with r²SCAN+rVV10's changes of energy in a larger supercell of 114 atoms at four k-points", "program": "Our DFT code, after the semilocal runs in VASP 6.6.1, with our own scripts for the search, the relaxations and the size correction", "known_error": "As it's run here, against 16 measured levels of s and p elements on a site (13 in Si or Ge), this method was 0.10 eV off on average, or 10% of the gap (42% at worst), and mostly too high, where guessing mid-gap is 31% off. That passed our mark. It gave no value for 2 more. The tests of the method as it's run here weren't blind: the calculation, and our rules for which values count, were refined after results on those cases had been seen, though nothing was fitted to them."}, "values": {"host_band_gap_eV": 1.38, "stable_charges": [0, -1], "further_charges_may_be_stable": true, "transition_levels": [{"charges": "0/-1", "above_valence_band_eV": 0.59, "below_conduction_band_eV": 0.79}], "capture_of_a_carrier": {"check_of_the_relaxation_energy": {"method": "r²SCAN+rVV10 in VASP, on its own structures, corrected for each cell's size", "in_the_first_supercell_at_one_k_point_eV": 0.19, "in_114_atoms_with_four_k_points_eV": 0.27}, "doubt": "In r²SCAN+rVV10 a larger supercell with four k-points makes the relaxation energy 42% higher. Neither cell's value is known to be right. This capture's own is the first cell's, so it and the distance, Huang–Rhys factor, barrier and emission that go with it can't be trusted. The zero-phonon line doesn't depend on it.", "charge_before": 0, "captures": "electron", "zero_phonon_line_eV": 0.79, "relaxation_energy_eV": 0.36, "mean_phonon_energy_meV": 33, "huang_rhys_factor": null, "classical_barrier_to_nonradiative_capture_eV": null, "emission_peak_if_radiative_eV": null, "emission_width_at_300_K_eV": null}}}}, "formation_energy_from_the_elements_in_mid_gap": {"about": "The guest comes from its element at 0 K, and any atom that it replaces returns to its own, so no compound limits their chemical potentials. The Fermi level is in the middle of HSE06's gap, and each method has its own lowest charge there. The elements have r²SCAN's structures and magnetic orders in each method, but for weak moments and moves worth under 0.05 eV, and any change that r²SCAN found in a larger supercell is added in each. Unless it's noted otherwise, the r²SCAN and rev-vdW-DF2 values are VASP's, shifted by our DFT code's difference from it on single points in r²SCAN. The HSE06 value comes from the same code and supercells as its levels, with no dispersion forces. The rev-vdW-DF2 value comes from single points in VASP on r²SCAN's structures and spins, at each charge within 0.5 eV of the lowest in r²SCAN. HSE06's and rev-vdW-DF2's formation energies haven't been checked against measurements.", "r²SCAN+rVV10": {"program": "VASP, shifted towards our DFT code", "charge": -1, "energy_eV": 2.72}, "HSE06": {"program": "our DFT code", "charge": -1, "energy_eV": 2.57, "by_charge_with_fermi_level_at_valence_band_top_eV": {"0": 2.7, "−1": 3.27}}, "rev-vdW-DF2": {"program": "VASP, shifted towards our DFT code", "charge": -1, "energy_eV": 2.56}, "agreement": {"on_the_sign": "they agree", "spread_eV": 0.16, "spread_as_percent_of_the_mean_size": 6}}, "explaining_quantities": {"about": "These are for the first supercell, and the charges that came out stable, except those whose energy is only an estimate. Each functional relaxes from the last one's structure, and stops once it's predicted to gain under 8 meV more (16 in r²SCAN, after its first step), so distances may be a few hundredths of an Å off its own minimum, or still the last one's. One k-point can split bonds that should be equal, by as much as 6% for a soft centre in a narrow gap, and so a splitting of that size doesn't show a real distortion. A guest's move off its site may be false too. Orbitals are Kohn–Sham ones at the supercell's one k-point, which misses the band edges, and count from that functional's own valence-band top with no correction for the cell's charge, so they aren't transition levels. The nearest atoms needn't all be bonded.", "host_band_edges_on_r²SCAN+rVV10's_structure_with_the_mean_potentials_aligned": {"r²SCAN+rVV10": {"valence_band_top_eV": 0.0, "conduction_band_bottom_eV": 0.98}, "HSE06": {"valence_band_top_eV": -0.24, "conduction_band_bottom_eV": 1.15}}, "host_static_permittivity_in_r²SCAN_principal_values": [6.8, 16.4, 16.4], "r²SCAN+rVV10": {"moments_and_shares": "within VASP's atomic spheres", "nearest_atoms_of_the_replaced_atom_Å": {"Mo": [2.52, 2.53, 2.53]}, "by_charge": {"0": {"no_atom_moved_in_this_functional": true, "nearest_atoms_Å": {"Mo": [2.4, 2.41, 2.41], "Se": [2.91]}, "guest_off_its_site_Å": 0.24, "largest_move_of_a_host_atom_Å": 0.16, "the_cell's_moment_μB": 0, "highest_filled_orbital": {"eV": -0.25, "percent_on_the_guest": 2}, "lowest_empty_orbital": {"eV": 0.56, "percent_on_the_guest": 20}}, "-1": {"no_atom_moved_in_this_functional": true, "nearest_atoms_Å": {"Mo": [2.47, 2.48, 2.48]}, "guest_off_its_site_Å": 0.06, "largest_move_of_a_host_atom_Å": 0.07, "the_cell's_moment_μB": 1, "moment_on_the_guest_μB": 0.21, "highest_filled_orbital": {"eV": 0.23, "percent_on_the_guest": 12}, "lowest_empty_orbital": {"eV": 1.02, "percent_on_the_guest": 15}}}}, "HSE06": {"moments_and_shares": "Hirshfeld's and Voronoi's, in our DFT code", "nearest_atoms_of_the_replaced_atom_Å": {"Mo": [2.51, 2.51, 2.52]}, "by_charge": {"0": {"nearest_atoms_Å": {"Mo": [2.36, 2.37, 2.38], "Se": [2.74]}, "guest_off_its_site_Å": 0.39, "largest_move_of_a_host_atom_Å": 0.15, "the_cell's_moment_μB": 0, "highest_filled_orbital": {"eV": -0.26, "percent_on_the_guest": 2}, "lowest_empty_orbital": {"eV": 1.17, "percent_on_the_guest": 34}}, "-1": {"no_atom_moved_in_this_functional": true, "nearest_atoms_Å": {"Mo": [2.45, 2.47, 2.47]}, "guest_off_its_site_Å": 0.06, "largest_move_of_a_host_atom_Å": 0.07, "the_cell's_moment_μB": 1, "moment_on_the_guest_μB": 0.46, "highest_filled_orbital": {"eV": 0.25, "percent_on_the_guest": 23}, "lowest_empty_orbital": {"eV": 1.44, "percent_on_the_guest": 27}}, "-2": {"is_settled": false, "no_atom_moved_in_this_functional": true, "nearest_atoms_Å": {"Mo": [2.52, 2.54, 2.54]}, "guest_off_its_site_Å": 0.06, "largest_move_of_a_host_atom_Å": 0.05, "the_cell's_moment_μB": 0, "highest_filled_orbital": {"eV": 0.73, "percent_on_the_guest": 33}, "lowest_empty_orbital": {"eV": 1.65, "percent_on_the_guest": 0}}}}, "DD-RSH-CAM": {"moments_and_shares": "Hirshfeld's and Voronoi's, in our DFT code", "nearest_atoms_of_the_replaced_atom_Å": {"Mo": [2.51, 2.52, 2.52]}, "by_charge": {"0": {"nearest_atoms_Å": {"Mo": [2.37, 2.38, 2.38], "Se": [2.73]}, "guest_off_its_site_Å": 0.39, "largest_move_of_a_host_atom_Å": 0.15, "the_cell's_moment_μB": 0, "highest_filled_orbital": {"eV": -0.24, "percent_on_the_guest": 2}, "lowest_empty_orbital": {"eV": 1.14, "percent_on_the_guest": 34}}, "-1": {"no_atom_moved_in_this_functional": true, "nearest_atoms_Å": {"Mo": [2.45, 2.47, 2.47]}, "guest_off_its_site_Å": 0.06, "largest_move_of_a_host_atom_Å": 0.07, "the_cell's_moment_μB": 1, "moment_on_the_guest_μB": 0.43, "highest_filled_orbital": {"eV": 0.28, "percent_on_the_guest": 25}, "lowest_empty_orbital": {"eV": 1.36, "percent_on_the_guest": 29}}, "-2": {"is_settled": false, "no_atom_moved_in_this_functional": true, "nearest_atoms_Å": {"Mo": [2.52, 2.54, 2.54]}, "guest_off_its_site_Å": 0.06, "largest_move_of_a_host_atom_Å": 0.05, "the_cell's_moment_μB": 0, "highest_filled_orbital": {"eV": 0.7, "percent_on_the_guest": 32}, "lowest_empty_orbital": {"eV": 1.64, "percent_on_the_guest": 0}}}}}, "structure": {"host": {"relaxed_in": "r²SCAN+rVV10", "relaxed_by": "our DFT code", "cell": {"a": 3.305, "c": 13.093}, "sites": [["Mo", "2c", "1/3", "2/3", 0.25], ["Se", "4f", "1/3", "2/3", 0.6234]], "starting_structure": "a calculated one from the Materials Project"}, "defect_in_r²SCAN+rVV10": {"supercell_vectors_Å": [[9.916, 0.0, 0.0], [4.958, 8.588, 0.0], [0.0, 0.0, 13.093]], "the_16_nearest_atoms_from_the_guest_by_charge_Å": {"0": [["Mo", -1.72, -1.0, 1.34], ["Mo", 1.73, -1.01, 1.34], ["Mo", 0.0, 2.01, 1.34], ["Se", 0.0, 0.0, 2.91], ["Se", 3.31, 0.0, -0.33], ["Se", 1.65, 2.86, -0.33], ["Se", -3.32, -0.01, -0.33], ["Se", -1.67, 2.87, -0.33], ["Se", -1.66, -2.88, -0.33], ["Se", 1.65, -2.89, -0.33], ["Se", 1.62, -0.94, -3.46], ["Se", -0.02, 1.9, -3.46], ["Se", -1.65, -0.94, -3.46], ["Mo", 0.0, -3.81, 1.33], ["Mo", -3.3, 1.9, 1.33], ["Mo", 3.3, 1.91, 1.33]], "-1": [["Mo", -1.66, -0.96, 1.55], ["Mo", 1.68, -0.97, 1.55], ["Mo", 0.0, 1.94, 1.55], ["Se", 0.0, 0.0, 3.18], ["Se", 3.29, 0.0, -0.12], ["Se", 1.65, 2.85, -0.12], ["Se", -3.29, 0.0, -0.12], ["Se", -1.65, -2.85, -0.12], ["Se", -1.65, 2.85, -0.11], ["Se", 1.64, -2.86, -0.12], ["Se", -1.64, -0.95, -3.28], ["Se", 0.0, 1.9, -3.28], ["Se", 1.65, -0.95, -3.28], ["Mo", 0.0, -3.82, 1.54], ["Mo", -3.31, 1.91, 1.54], ["Mo", 3.32, 1.91, 1.54]]}}}, "notes": {"on all the methods": ["Charges from +2 to −2 were calculated, in a supercell of 54 atoms whose images lie 9.9 Å apart. There, at one mean-value k-point, away from Γ, VASP relaxed 35 defect structures with PBEsol, and then, with r²SCAN+rVV10, the best at each charge that the defect held. A relaxation stops, often at its first step in the second functional, once it is predicted to gain under 4 meV more in the first or 8 meV in the second (16 after its first step), and that gain is counted. One that runs out of steps may have up to 50 meV left. The size correction (after Kumagai and Oba) uses a static permittivity of 6.8 to 16.4 by axis. That correction takes the crystal as uniform, and served for the search's comparisons of sites, structures and spins in PBEsol and r²SCAN+rVV10, and for relaxation energies. For the formation energies and levels it was then replaced, in each functional and supercell, by a like correction for a Gaussian charge in a stack of dielectric slabs, one for each layer, with 0.6 Å of vacuum between them and the same overall permittivities. That includes a dipole across the nearest gap between layers, whose size was matched to the far atoms' potentials. None of the tests against measurements used the slabs. Of the structures in PBEsol, 12 began from random distortions, at charges of 0, −1 and −2. Where PBEsol left other forms near the best there, the lowest few were relaxed in r²SCAN+rVV10 too. Last, three in PBEsol began from the best structure of a nearby charge. That stage found no clearly lower state that is counted.", "Only the nearest neighbours are listed, so longer bonds may be left out.", "Every value leaves out spin–orbit coupling, which in r²SCAN+rVV10 hardly changes the host's gap.", "The host was relaxed with its symmetry kept. On a coarser k-mesh that both codes took, VASP's gap with the supercell's PAW files differs from our DFT code's in HSE06 by −0.001 eV (−0.1%), and in DD-RSH-CAM by +0.014 eV (+1.0%).", "DD-RSH-CAM's share of exact exchange comes from the electronic permittivity in r²SCAN, and wasn't made self-consistent. Fitted to the screening in the random-phase approximation on r²SCAN's bands, its inverse range is 1.35 Å⁻¹.", "The search can still miss a lower structure. In 91 settled defects of a random sample, twelve further random starting structures at each charge that they held lowered the least energy at some Fermi level by over 0.1 eV in 11, in r²SCAN's first supercell. The median of those falls was 0.4 eV (17% of the gap), and the largest 1.9 eV. Counting unstable charges too, 27 of 424 states fell by over 0.1 eV. This record's values include no such further random structures.", "To scale any error here, 0.1 eV is 7.2% of this crystal's gap in HSE06. The tests and other runs of ours that the methods' notes cite mostly used earlier builds of the programs."], "on r²SCAN+rVV10": ["Aligned by the mean electrostatic potential, HSE06's valence-band top lies 0.24 eV below r²SCAN+rVV10's, and its conduction-band bottom 0.18 eV above r²SCAN+rVV10's, whose gap is 0.98 eV with the supercell's settings. Unless it is said below, a deep level stays put while those edges move, so its depth changes by that edge's shift.", "With r²SCAN+rVV10, VASP also relaxed the states that are stable or nearly so in a larger supercell, of 114 atoms whose images lie 14.4 Å apart, and corrected them likewise. That changed their energies by −0.02 eV at 0, −0.01 eV at −1 and +0.01 eV at −2. In that cell they and the perfect crystal were last relaxed with four k-points in place of one, which by itself changed their energies by up to 0.01 eV, except that a state with a trapped or a widely spread carrier kept one, and takes that change from a state without it. The results include those changes, while the structures and the relaxation that follows a capture are the first cell's. Any other charge takes the change of the nearest one that was repeated. Counting from the valence-band top, the first cell alone gave (0/−1) at 0.53 eV.", "Where one more hole or electron leaves the structure and the other spins much as they were, the number of such carriers that are taken to move with their band edge grows by at most one, and beyond the stable charges it doesn't fall. ", "At a charge of −1, with one unpaired electron and 30% of the atoms' spin on one Si, it has 3 Mo at 2.48 Å, where Se had 3 Mo at 2.53 Å. At a charge of 0, it has 3 Mo at 2.41 Å and 1 Se at 2.91 Å, where Se had 3 Mo at 2.53 Å.", "At a charge of 0 the defect can capture an electron from the conduction-band bottom, which frees 0.85 eV. The atoms then move, by 2.2 amu^½ Å in mass-weighted distance, and give 0.19 eV to phonons. By the forces that set off that motion, the phonons' mean energy is 32 meV. Any error in HSE06's gap passes into these energies. In our tests of an earlier version of this method in GaN, emission peaks were 0.15 to 0.9 eV too low, or 4 to 26% of its gap. In r²SCAN+rVV10 a larger supercell with four k-points makes the relaxation energy 42% higher. Neither cell's value is known to be right. This capture's own is the first cell's, so it and the distance, Huang–Rhys factor, barrier and emission that go with it can't be trusted. The zero-phonon line doesn't depend on it.", "Each layer's mean position in its plane was held, since in a supercell one defect can make whole layers slide, as it couldn't in a large crystal.", "These numbers aren't settled, and are only for information. With the Fermi level at the valence-band top, the formation energy came out at 4.14 eV at a charge of +2.", "At a charge of −2, where it isn't stable, the last carriers may be the band's own, which only so small a cell holds near the defect.", "The chemical potentials rest on energies at 0 K in r²SCAN+rVV10, by our DFT code, of the elements, the host and any competing phases, each relaxed within its symmetry and searched for lower magnetic states in small cells. Those phases were picked from lists of known and predicted crystals by earlier calculations and learned potentials' estimates, so one may have been missed. Unmeasured cells that seem to be only the host with a little of the guest weren't counted.", "The formation energy depends only on the difference between the two chemical potentials, and other pairs may give the same."], "on HSE06": ["Our DFT code then relaxed the perfect cell and five of the defect's structures in HSE06, on the same lattice but without dispersion forces. The perfect cell's atoms moved by up to 0.02 Å, which gained 0.16 eV, and the defect's structures were given the same moves beforehand. The valence-band top and the gap of 1.41 eV are HSE06's by our DFT code for the crystal's own cell, whose atoms were relaxed likewise, but on a k-mesh and with its symmetry kept. That widened the gap by 0.02 eV.", "A charge of −2 isn't counted, since its last carriers may belong to the host, and stay near the defect only in so small a cell. But it may be a real state of the defect.", "At each structure's end our DFT code searched for a lower electronic state, with the net spin free. The atoms were held in that search, so it can miss a state that is lower only once they have moved. For the states that count it found none more than 0.03 eV lower.", "With r²SCAN+rVV10, VASP also relaxed the states that are stable or nearly so in a larger supercell, of 114 atoms whose images lie 14.4 Å apart, and corrected them likewise. That changed their energies by −0.02 eV at 0, −0.01 eV at −1 and +0.01 eV at −2. In that cell they and the perfect crystal were last relaxed with four k-points in place of one, which by itself changed their energies by up to 0.01 eV, except that a state with a trapped or a widely spread carrier kept one, and takes that change from a state without it. HSE06 wasn't run in that cell, and its energies at those charges are given the same changes. Any other charge takes the change of the nearest one that was repeated.", "As the Fermi level rises through the gap, the defect's charge seems to go from 0 to −1, then −2. (0/−1) lies 0.57 eV above the valence-band top and 0.84 eV below the conduction-band bottom. (−1/−2) isn't settled, and came out 1.22 eV above the valence-band top and 0.19 eV below the conduction-band bottom. No positive state was found to be stable in the gap.", "Counting from the valence-band top, the study from r²SCAN+rVV10's energies, in HSE06's gap of 1.39 eV on r²SCAN's structure, has (0/−1) at 0.55 eV.", "At a charge of −2, it has 3 Mo at 2.53 Å, where Se had 3 Mo at 2.51 Å. At a charge of −1, with one unpaired electron and 42% of the atoms' spin on one Si, it has 3 Mo at 2.46 Å, where Se had 3 Mo at 2.51 Å. At a charge of 0, it has 3 Mo at 2.37 Å and 1 Se at 2.74 Å, where Se had 3 Mo at 2.51 Å, and lies 0.4 Å off the site.", "In HSE06 some of the charge is in a band at a charge of +2, so that state is left out.", "The defect's own relaxation in HSE06 gained 0.03 eV at 0, 0.00 eV at −1 and 0.00 eV at −2.", "At a charge of 0 the defect can capture an electron from the conduction-band bottom, which frees 0.84 eV. The atoms then move, by 2.9 amu^½ Å in mass-weighted distance, and give 0.38 eV to phonons. By the forces that set off that motion, the phonons' mean energy is 35 meV. Any error in HSE06's gap passes into these energies. This hybrid's light, as it's calculated here, wasn't checked against measurement. In r²SCAN+rVV10 a larger supercell with four k-points makes the relaxation energy 42% higher. Neither cell's value is known to be right. This capture's own is the first cell's, so it and the distance, Huang–Rhys factor, barrier and emission that go with it can't be trusted. The zero-phonon line doesn't depend on it.", "Each layer's mean position in its plane was held, since in a supercell one defect can make whole layers slide, as it couldn't in a large crystal. That near the conduction-band bottom, and at so high a charge, (−1/−2) may not lie in the gap at all, given the error of the correction for the cell's size."], "on DD-RSH-CAM": ["Our DFT code then relaxed the perfect cell and five of the defect's structures in DD-RSH-CAM, on the same lattice but without dispersion forces. The perfect cell's atoms moved by up to 0.02 Å, which gained 0.14 eV, and the defect's structures were given the same moves beforehand. The valence-band top and the gap of 1.38 eV are DD-RSH-CAM's by our DFT code for the crystal's own cell, whose atoms were relaxed likewise, but on a k-mesh and with its symmetry kept. That widened the gap by 0.02 eV. DD-RSH-CAM's share of exact exchange falls from 100% at short range to 8% at long range, which is the inverse of the crystal's electronic permittivity, and is half way between at 0.4 Å. Where a band edge is made of d levels whose shell isn't full, DD-RSH-CAM's gap can be far too wide: by 1 to 3 eV in the monoxides from MnO to NiO (Liu et al., 2020, J. Phys.: Condens. Matter 32, 015502). In our tests it is 0.7 eV too wide in TiO₂, whose shell is empty, and in LiCoO₂, whose cobalt has no moment, it is 6.5 eV where HSE06 gives 4.2.", "A charge of −2 isn't counted, since its last carriers may belong to the host, and stay near the defect only in so small a cell. But it may be a real state of the defect.", "At each structure's end our DFT code searched for a lower electronic state, with the net spin free. The atoms were held in that search, so it can miss a state that is lower only once they have moved. For the states that count it found none more than 0.03 eV lower.", "With r²SCAN+rVV10, VASP also relaxed the states that are stable or nearly so in a larger supercell, of 114 atoms whose images lie 14.4 Å apart, and corrected them likewise. That changed their energies by −0.02 eV at 0, −0.01 eV at −1 and +0.01 eV at −2. In that cell they and the perfect crystal were last relaxed with four k-points in place of one, which by itself changed their energies by up to 0.01 eV, except that a state with a trapped or a widely spread carrier kept one, and takes that change from a state without it. DD-RSH-CAM wasn't run in that cell, and its energies at those charges are given the same changes. Any other charge takes the change of the nearest one that was repeated.", "As the Fermi level rises through the gap, the defect's charge seems to go from 0 to −1, then −2. (0/−1) lies 0.59 eV above the valence-band top and 0.79 eV below the conduction-band bottom. (−1/−2) isn't settled, and came out 1.18 eV above the valence-band top and 0.21 eV below the conduction-band bottom. No positive state was found to be stable in the gap.", "Counting from the valence-band top, the study from r²SCAN+rVV10's energies, in HSE06's gap of 1.4 eV, has (0/−1) at 0.55 eV. That puts (0/−1) 0.85 eV below HSE06's conduction-band bottom.", "At a charge of −2, it has 3 Mo at 2.53 Å, where Se had 3 Mo at 2.51 Å. At a charge of −1, with one unpaired electron and 37% of the atoms' spin on one Si, it has 3 Mo at 2.46 Å, where Se had 3 Mo at 2.51 Å. At a charge of 0, it has 3 Mo at 2.37 Å and 1 Se at 2.73 Å, where Se had 3 Mo at 2.51 Å, and lies 0.4 Å off the site.", "In DD-RSH-CAM some of the charge is in a band at a charge of +2, so that state is left out.", "The defect's own relaxation in DD-RSH-CAM gained 0.03 eV at 0, 0.00 eV at −1 and 0.00 eV at −2.", "At a charge of 0 the defect can capture an electron from the conduction-band bottom, which frees 0.79 eV. The atoms then move, by 3.0 amu^½ Å in mass-weighted distance, and give 0.36 eV to phonons. By the forces that set off that motion, the phonons' mean energy is 33 meV. Any error in DD-RSH-CAM's gap passes into these energies. This hybrid's light, as it's calculated here, wasn't checked against measurement. In r²SCAN+rVV10 a larger supercell with four k-points makes the relaxation energy 42% higher. Neither cell's value is known to be right. This capture's own is the first cell's, so it and the distance, Huang–Rhys factor, barrier and emission that go with it can't be trusted. The zero-phonon line doesn't depend on it.", "Each layer's mean position in its plane was held, since in a supercell one defect can make whole layers slide, as it couldn't in a large crystal. That near the conduction-band bottom, and at so high a charge, (−1/−2) may not lie in the gap at all, given the error of the correction for the cell's size."]}, "run_times": ["HSE06 single point, with a search for lower states, in our DFT code, 2 runs (54 atoms): 351 to 987 s each on 8 vCPUs (AMD EPYC, Intel Xeon).", "HSE06 relaxation, with a search for lower states, in our DFT code, 6 runs (54 atoms): 194 to 1,364 s each on 8 vCPUs (AMD EPYC, Intel Xeon).", "HSE06 band edges of the host in our DFT code (6 atoms): 7 s on 16 vCPUs (AMD EPYC).", "HSE06 relaxation of the host's own cell in our DFT code (6 atoms): 10 s on 8 vCPUs (AMD EPYC).", "HSE06 band edges of the host in our DFT code (6 atoms): 25 s on 8 vCPUs (Intel Xeon).", "DD-RSH-CAM single point, with a search for lower states, in our DFT code, 2 runs (54 atoms): 367 to 825 s each on 8 vCPUs (AMD EPYC, Intel Xeon).", "DD-RSH-CAM relaxation, with a search for lower states, in our DFT code, 6 runs (54 atoms): 278 to 2,137 s each on 8 vCPUs (AMD EPYC, Intel Xeon).", "DD-RSH-CAM band edges of the host in our DFT code (6 atoms): 7 s on 16 vCPUs (AMD EPYC).", "DD-RSH-CAM relaxation of the host's own cell in our DFT code (6 atoms): 13 s on 8 vCPUs (AMD EPYC).", "DD-RSH-CAM band edges of the host in our DFT code (6 atoms): 30 s on 8 vCPUs (Intel Xeon).", "HSE06 single point of a reference in our DFT code, 2 runs (2 to 3 atoms): 7 to 17 s each on 8 vCPUs (AMD EPYC).", "r²SCAN+rVV10 single point, with a search for lower states, in our DFT code, 3 runs (54 atoms): 124 to 155 s each on 8 vCPUs (AMD EPYC).", "r²SCAN+rVV10 single point of a reference in our DFT code, 2 runs (2 to 3 atoms): 3 s each on 8 vCPUs (AMD EPYC).", "G₀W₀ of the host in our DFT code (6 atoms): 16 s on 16 vCPUs (AMD EPYC).", "G₀W₀ of a doped supercell in our DFT code (54 atoms): 76 s on 16 vCPUs (AMD EPYC)."]}